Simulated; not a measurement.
{"formula": "Cs3CaCu2F9", "space_group": "C2", "property": "relaxed structure and formation energy", "method": {"name": "r²SCAN+U (U = 3 eV on Cu)", "program": "dft", "known_error": "On oxides, oxysalts and halides of mono- and divalent Cu in our tests, each left out of the fit of its elements' energies, it missed measured formation enthalpies by 0.02 eV per atom on average. Its competing phases and elements may have used any of our builds. Put on one zero, their energies agreed within 0.13 meV per atom in nine of ten, but about one magnetic run in fifty ended in another state."}, "notes": ["A learned potential took the relaxation's first steps, and DFT finished it. No distortion of lower symmetry was looked for, except any that an order of spins or orbitals brings, so the crystal may be unstable against one.", "The hull is built from a list of measured and predicted phases of these elements, in the same method. Most of those were relaxed by a learned potential and then loosely by DFT, which in a few left the potential's cell as it was.", "The energies of the metals with a U, and of O₂, F₂ and Cl₂, each have a shift that is fitted to measured formation enthalpies.", "A label such as Cs1 counts that element's sites, in the structure's order.", "The formation energy is relative to bcc Cs, fcc Ca, Cu's fitted energy and F₂'s fitted energy.", "Our list of phases has no other structure of this formula, so none was compared.", "Its gap is called direct or indirect in the zone of the magnetic cell, which is twice as large as the crystal's primitive cell and folds its bands.", "In our tests on five chlorides and bromides, the gap in r²SCAN with a U was up to 1.5 eV too narrow. We have tested no fluoride, whose gap may be several eV too narrow.", "r²SCAN+U can choose the wrong magnetic order, or give one to a crystal that really has none.", "With a U, an order of the d orbitals can distort a crystal far more than it really does."], "caution": "Some of these results are doubtful; see the notes after them.", "values": {"formation_energy_eV_per_atom": -2.821, "energy_above_hull_meV_per_atom": 24, "band_gap_eV": 3.15, "gap_is_direct": false, "least_direct_gap_eV": 3.16, "density_g_per_cm3": 4.92, "volume_Å3_per_atom": 16.59, "magnetic_order": "antiferromagnetic", "kind_of_order_is_decided_in_this_method": true, "net_moment_μB_per_formula_unit": 0.0, "dimensions_of_bonding": 3, "is_polar": true, "nearest_neighbours_Å": {"Cu–F": 1.87, "Ca–F": 2.2, "Cs–F": 2.93}, "neighbours": {"Cs1 and Cs2": "12 F at 2.93 to 3.26 Å [CsF₁₂ cuboctahedron]", "Ca": "6 F (2 at 2.20, 2 at 2.27 and 2 at 2.38 Å) [CaF₆ octahedron]", "Cu": "5 F at 1.87 to 2.20 Å [CuF₅ square pyramid]", "F1": "2 Cu at 2.04 Å (172° apart) and 4 Cs (1 at 3.05, 2 at 3.13 and 1 at 3.22 Å)", "F2 and F4": "1 Cu at 1.97 to 2.20 Å, 1 Ca at 2.20 to 2.27 Å and 4 Cs at 2.99 to 3.26 Å", "F3": "1 Cu at 1.94 Å, 1 Ca at 2.38 Å and 4 Cs at 3.03 to 3.16 Å", "F5": "1 Cu at 1.87 Å and 4 Cs at 2.93 to 3.12 Å"}, "shortest_distances_of_other_pairs_Å": {"Cs–Cu": 3.66, "Cs–Ca": 3.78}, "lowest_mixture_of_other_formulas": [{"formula": "Cs7Cu6F19", "space_group": "P2_1/c", "share_of_atoms": 0.427, "formation_energy_eV_per_atom": -2.425, "structure_is_from": "the Materials Project"}, {"formula": "Cs2CuF4", "space_group": "Cmce", "share_of_atoms": 0.373, "formation_energy_eV_per_atom": -2.568, "structure_is_by_analogy": true}, {"formula": "CaF2", "space_group": "Fm-3m", "share_of_atoms": 0.2, "formation_energy_eV_per_atom": -4.259, "structure_is_from": "the Materials Project"}], "energy_above_that_mixture_meV_per_atom": 24}, "structure": {"cell": {"a": 10.484, "b": 6.272, "c": 7.588, "beta": 93.91}, "sites": [["Cs", "2a", 0, 0, 0], ["Cs", "4c", 0.1714, 0.5117, 0.6792], ["Ca", "2b", 0, 0.0198, 0.5], ["Cu", "4c", 0.1545, 0.5104, 0.1768], ["F", "2a", 0, 0.4867, 0], ["F", "4c", 0.0761, 0.7668, 0.3349], ["F", "4c", 0.0846, 0.2866, 0.3189], ["F", "4c", 0.1853, 0.0056, 0.6717], ["F", "4c", 0.2304, 0.7033, 0.028]], "relaxed_in": "r²SCAN+U (U = 3 eV on Cu)", "before_relaxation": {"source": "a calculated one from the Alexandria database", "space_group": "P-3m1", "cell": {"a": 6.152, "c": 7.544}, "sites": [["Cs", "1a", 0, 0, 0], ["Cs", "2d", "1/3", "2/3", 0.3292], ["Ca", "1b", 0, 0, 0.5], ["Cu", "2d", "1/3", "2/3", 0.8419], ["F", "3e", 0.5, 0, 0], ["F", "6i", 0.1749, 0.8251, 0.679]]}}, "notes_on_the_results": {"notes": ["The crystal's relaxation began in space group P-3m1 with 15 atoms in the primitive cell, and didn't keep that symmetry.", "Through its 6 F, Ca shares corners with 6 Cu. Through its 5 F, Cu shares corners with 3 Ca and 1 Cu (Cu–F–Cu 172°). That count leaves out Cs.", "Occupations of the d shells' natural orbitals, out of 1 for each spin, with U = 3 eV on Cu: Cu, majority 1.00 × 2, 0.99 × 3 and minority 1.00 × 3, 0.99, 0.22.", "The electrons with a U may settle in several states, and this is the lowest that a search found in this cell. The orbitals with a U have less symmetry than the starting structure, and the atoms were free to follow."]}, "run_times": {"relaxation_and_ground_state": ["The learned potential PET-MAD, first guess at the structure, which DFT may not use (15 atoms): 21 s on 4 vCPUs (Intel Xeon).", "r²SCAN+U single point (15 atoms, 36 k-points, spin-polarised): 25 s on 4 vCPUs (Intel Xeon).", "r²SCAN+U search for the lowest filling of the orbitals, 3 runs (spin-polarised, light settings): from 84 s (30 atoms, 8 k-points) to 3.7 min (15 atoms, 18 k-points) on 4 vCPUs (Intel Xeon), summing to 6.6 min.", "r²SCAN+U single point, 20 runs: from 15 s (15 atoms, 30 k-points, light settings) to 58 s (30 atoms, 16 k-points, spin-polarised, light settings) on 4 vCPUs (Intel Xeon), summing to 13 min.", "r²SCAN+U single point, 6 runs (spin-polarised): from 11 s (30 atoms, 18 k-points, light settings) to 84 s (30 atoms, 72 k-points) on 16 vCPUs, summing to 3.1 min.", "r²SCAN+U relaxation, 3 runs (15 atoms, 36 k-points, spin-polarised): from 15 s (9 steps) to 34 s (8 steps) on 16 vCPUs, summing to 68 s.", "r²SCAN+U single point with band energies, 2 runs (30 atoms, 72 k-points, spin-polarised): 62 s (bands at 22 k-points) and 2.9 min (bands at 73 k-points) on 16 vCPUs (Intel Xeon).", "Together these used 3.6 vCPU-hours."]}}